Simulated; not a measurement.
{"formula": "HfZrO4", "space_group": "I4_1md", "property": "surface energy and band edges", "of": {"face": "(0 0 1)", "terminations": ["2 O, with HfZr at 1.02 Å beneath it as cut", "2 O, with HfZr at 1.02 Å beneath it as cut"]}, "method": {"name": "r²SCAN on a slab, with HSE06 for the band edges that are marked so", "program": "dft", "known_error": "In our tests on ten faces, ionisation energies were on average 0.4 eV off in HSE06 and 0.8 in r²SCAN, and up to 1.1 and 1.7 too low (MgO), and seven faces' affinities 0.3 and 0.4 eV off on average, and up to 0.9 and 1.2; the surface energy is untested."}, "notes": ["The band edges are the crystal's own, and leave out the face's states in the gap, which either side may hold.", "The cut breaks 15.5 Hf–O (2.38 to 2.40 Å) and 15.5 Zr–O (2.38 to 2.41 Å) bonds per nm², for the two new faces together.", "The slab's two sides end in the same planes, but their atoms may lie differently, so its energy and stress are their means, and any pair of numbers has one for each.", "The slab is bare and stoichiometric. A learned potential (PET-OMat) chose its cut and starting positions, from which r²SCAN relaxed it, with its middle held. A reconstruction may have been missed.", "The values leave out spin–orbit coupling.", "The remaining notes are on the crystal's structure and ground state.", "The gap in r²SCAN is typically 20 to 30% too narrow, by our tests."], "values": {"mean_surface_energy_J_per_m2": 1.43, "ionisation_energy_eV": [8.26, 8.25], "electron_affinity_eV": [3.44, 3.43], "ionisation_energy_hse06_eV": [8.99, 8.99], "electron_affinity_hse06_eV": [3.07, 3.06], "filled_surface_states_above_valence_top_eV": 0.7, "empty_surface_states_below_conduction_bottom_eV": 0.12, "mean_tensile_surface_stress_averaged_over_directions_N_per_m": 2.5, "outer_atoms_move_out_from_slab_middle_A": [{"O": -0.06}, {"O": -0.06}]}, "structure": {"cell": {"a": 7.178, "c": 10.43}, "sites": [["Hf", "8b", 0, 0.2502, 0], ["Zr", "8b", 0, 0.2498, 0.499], ["O", "4a", 0, 0, 0.0969], ["O", "4a", 0, 0, 0.3484], ["O", "4a", 0, 0, 0.5986], ["O", "4a", 0, 0, 0.8471], ["O", "16c", 0.2482, 0.2511, 0.1512]], "relaxed_in": "r²SCAN", "starting_structure": "a calculated one from the Materials Project", "slab": {"atoms": 72, "thickness_A": 15.6, "surface_cell": {"a": 7.18, "b": 7.18, "gamma": 90.0}}}, "ground_state": {"method": "r²SCAN", "program": "dft", "energy_above_hull_meV_per_atom": 37, "magnetic_order": "none"}, "notes_on_the_results": {"notes": ["The remaining notes are on the crystal's structure and ground state.", "The crystal's relaxation began in space group Cm with 24 atoms in the primitive cell, and ended within 0.03 Å of the higher symmetry of space group I4_1md."]}, "run_times": {"this_property": ["The learned potential PET-OMat, first guess at the structure, which DFT may not use (24 atoms): 17 s on 4 vCPUs (AMD EPYC).", "The learned potential PET-OMat, screening and relaxations of candidate slabs, 3 runs (at most 128 atoms): from 2.5 min (1 face) to 8.1 min (13 faces) on 16 vCPUs (AMD EPYC), summing to 17 min.", "r²SCAN single point, 13 runs (cell with vacuum): from 11 s (48 atoms, 9 k-points) to 2.9 min (144 atoms, 9 k-points) on 16 vCPUs, summing to 10 min.", "r²SCAN single point, 6 runs: from 21 s (48 atoms, 4 k-points, cell with vacuum) to 98 s (24 atoms, 45 k-points) on 4 vCPUs (Intel Xeon), summing to 4.7 min.", "r²SCAN relaxation in a fixed cell, 8 runs (9 k-points, cell with vacuum): from 17 s (48 atoms, 6 steps) to 11 min (144 atoms, 8 steps) on 16 vCPUs, summing to 21 min.", "r²SCAN single point with band energies, 4 runs (9 k-points, cell with vacuum): from 41 s (72 atoms, bands at 13 k-points) to 3.4 min (144 atoms, bands at 15 k-points) on 16 vCPUs, summing to 6.6 min.", "r²SCAN single point with band energies, 2 runs (24 atoms, bands at 1 k-point): 23 s (24 k-points) and 26 s (3×3×3 k-mesh) on 4 vCPUs (Intel Xeon).", "HSE06 single point with band energies (24 atoms, 24 k-points, bands at 3 k-points): 28 s on 16 vCPUs (AMD EPYC).", "HSE06 single point, 4 runs (cell with vacuum): from 31 s to 77 s (both of those: 48 atoms, 4 k-points) on 16 vCPUs, summing to 3.8 min.", "Together these used 16 vCPU-hours.", "These runs were for 4 cuts of its faces together."]}}